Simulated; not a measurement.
{"formula": "Pb2HgO2(SO4)", "space_group": "C2", "property": "band gap", "method": {"name": "HSE06, without phonons or spin–orbit coupling, but for the values that name the coupling", "program": "dft", "known_error": "In our tests on 150 semiconductors to which it gave 1 to 4 eV, HSE06 missed the measured gap by 0.3 eV on average, and was up to about 1 eV too narrow in ionic ones."}, "notes": ["The change that spin–orbit coupling makes to the gap is from HSE06 made self-consistent with it.", "In our tests on 16 gaps under 4 eV, HSE06 with the coupling was 0.2 eV narrower than measured on average, and it can be 1 eV narrower in an ionic crystal.", "Coordinates of k are in the reciprocal axes of the conventional cell."], "values": {"band_gap_eV": 3.88, "gap_type": "indirect", "valence_top_at": "zone-boundary point k = (0.5, 0.5, 0)", "conduction_bottom_at": "Γ", "least_direct_gap_eV": 4.03, "least_direct_gap_at": "Γ", "band_gap_with_spin_orbit_eV": 3.73, "least_direct_gap_with_spin_orbit_eV": 3.88}, "structure": {"cell": {"a": 12.038, "b": 4.389, "c": 6.669, "beta": 107.47}, "sites": [["Pb", "4c", 0.2389, 0, 0.7659], ["Hg", "2a", 0, 0.9506, 0], ["S", "2b", 0, 0.5065, 0.5], ["O", "4c", 0.0617, 0.3152, 0.6845], ["O", "4c", 0.0857, 0.6968, 0.4384], ["O", "4c", 0.1737, 0.9495, 0.0533]], "relaxed_in": "r²SCAN", "starting_structure": "a calculated one from the Alexandria database"}, "ground_state": {"method": "r²SCAN", "program": "dft", "energy_above_hull_meV_per_atom": 33, "band_gap_eV": 3.03, "band_gap_with_spin_orbit_eV": 2.89, "magnetic_order": "none"}, "notes_on_the_results": {"notes": ["The remaining notes are on the crystal's structure and ground state.", "The crystal lies 33 meV per atom above another structure of this formula, one from OQMD in space group P-1."]}, "run_times": {"this_property": ["HSE06 single point with band energies, 2 runs (10 atoms): 12 s (30 k-points, bands at 3 k-points) and 23 s (36 k-points, bands at 4 k-points) on 16 vCPUs (Intel Xeon).", "HSE06+SOC single point with band energies (10 atoms, 30 k-points, bands at 3 k-points): 2.4 min on 16 vCPUs (Intel Xeon).", "Together these used 47 vCPU-minutes."]}}